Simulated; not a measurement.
{"formula": "RhPdSn", "space_group": "P6_3/mmc", "property": "orbital make-up of the electronic states", "method": {"name": "r²SCAN, with Löwdin's projections of the states", "program": "our DFT code", "known_error": "In our tests on 61 crystals, our DFT code and VASP agreed within 0.05 eV on a centre and 1 point on a share nine times in ten, but another choice of orbitals often changes a share by 10 to 60% of itself, and typically moves a centre by 0.1 eV, or by 0.3 for an early metal's d and 0.7 for a metal's p."}, "notes": ["Our DFT code projects the states on free atoms' orbitals, made orthogonal by Löwdin's method, and our own script averages over energy, so counts and shares are approximate.", "A shell's centre is the mean energy of the middle 80% of its filled states, over all its element's atoms, and its marks are the means around their 10% and 90% points. Its count includes its share of the bonds, so a formally empty shell has one too.", "Energies are from the Fermi level, and states are counted down to −12 eV, or −17 for Sn 5s and Sn 5p. A shell may have gaps between its marks, so its centre is a mean and needn't be a level. Weight in a distant band can pull a mark far out, and the centre too.", "Densities of states are of both spins, and are converged to about 5%, except beside narrow peaks and in dips. Those at the Fermi level are averaged over about 0.1 eV, so beside a steep edge they take in its tail.", "The rest of the states lies in shells that aren't named, such as most elements' outer s, or in no orbital, as between the atoms. Most metals' empty p shells aren't projected on, so their neighbours' counts and shares take in part of that weight.", "These states are calculated without spin–orbit coupling, which would split Sn 5p."], "caution": "The crystal's structure or ground state is in some doubt; see the notes after the results.", "structure": {"cell": {"a": 4.488, "c": 5.591}, "sites": [["Rh", "2c", "1/3", "2/3", 0.25], ["Pd", "2a", 0, 0, 0], ["Sn", "2d", "1/3", "2/3", 0.75]], "relaxed_in": "r²SCAN", "starting_structure": "a calculated one from the Alexandria database"}, "values": {"filled_shells": {"Rh 4d": {"electrons_per_atom": 8.5, "centre_eV": -2.38, "lower_mark_eV": -4.6, "upper_mark_eV": -0.8}, "Pd 4d": {"electrons_per_atom": 9.3, "centre_eV": -2.88, "lower_mark_eV": -4.7, "upper_mark_eV": -1.2}, "Sn 5s": {"electrons_per_atom": 1.3, "centre_eV": -8.26, "lower_mark_eV": -9.6, "upper_mark_eV": -3.4}, "Sn 5p": {"electrons_per_atom": 2.5, "centre_eV": -4.04, "lower_mark_eV": -6.0, "upper_mark_eV": -1.1}}, "states_at_the_fermi_level_per_eV_per_atom": 0.36, "mean_states_per_eV_per_atom_in_ranges_from_the_fermi_level": {"−1.5 to 0 eV": 0.9, "−0.3 to 0 eV": 0.47, "0 to 0.3 eV": 0.35, "0 to 1.5 eV": 0.36}, "shares_at_the_fermi_level_percent": {"Rh 4d": 45, "Sn 5p": 23, "Pd 4d": 20, "Sn 5s": 3, "the rest": 10}, "states_at_the_fermi_level_per_eV_per_atom_of_its_element": {"Rh 4d": 0.48, "Pd 4d": 0.21, "Sn 5s": 0.029, "Sn 5p": 0.25}}, "ground_state": {"method": "r²SCAN", "program": "our DFT code", "energy_above_hull_meV_per_atom": 19, "magnetic_order": "none"}, "notes_on_the_results": {"notes": ["Within 1.5 eV of the Fermi level the density of states, per eV and atom and averaged over about 0.1 eV, is highest (1.83) at the lower end of that range. Within 1.5 eV of the Fermi level it is lowest (0.25) at the upper end of that range.", "The remaining notes are on the crystal's structure and ground state.", "The crystal lies 19 meV per atom above another structure of this formula, one from OQMD in space group Pnma."]}, "run_times": {"this_property": ["Our DFT code, r²SCAN single point with density of states (6 atoms, 567 k-points, 3,468-point k-mesh for the density of states): 27 s on 4 vCPUs (AMD EPYC)."]}}